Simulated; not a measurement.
{"formula": "SrPd2F8", "space_group": "C2/m", "property": "altermagnetism and spin splitting", "method": {"name": "r²SCAN", "program": "dft", "known_error": "Its classing of a given order agreed with a second analysis for all 137 antiferromagnets in our tests, so it is as sure as the calculated order and structure."}, "notes": ["The remaining notes are on the crystal's structure and ground state.", "r²SCAN can choose the wrong magnetic order, or give one to a crystal that really has none."], "caution": "The crystal's structure or ground state is in some doubt; see the notes after the results.", "values": {"is_altermagnet": false, "largest_spin_moment_within_a_sphere_μB": 0.53}, "structure": {"cell": {"a": 9.781, "b": 7.66, "c": 4.47, "beta": 97.59}, "sites": [["Sr", "2a", 0, 0, 0], ["Pd", "4i", 0.3818, 0, 0.7285], ["F", "4i", 0.1836, 0, 0.696], ["F", "4i", 0.4097, 0, 0.2351], ["F", "8j", 0.1159, 0.2487, 0.2634]], "relaxed_in": "r²SCAN", "starting_structure": "a calculated one from the Alexandria database"}, "ground_state": {"method": "r²SCAN", "program": "dft", "energy_above_hull_meV_per_atom": 89, "magnetic_order": "antiferromagnetic"}, "notes_on_the_results": {"notes": ["In the calculated order, spins are parallel out to 3.12 Å, and opposed in all of the Pd–Pd pairs at 3.28 Å and in all at 4.47 Å. The real crystal's pattern can be another.", "It isn't an altermagnet, since a translation takes one spin's atoms to the other's, which makes the two spins' bands the same at every k-point. None of the orders that were searched is one.", "The remaining notes are on the crystal's structure and ground state.", "Without a U, the gap in r²SCAN of a compound with moments on an open d shell can be several times too narrow."]}}